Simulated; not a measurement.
{"formula": "SrIr2GaGe", "space_group": "P4/nmm", "property": "electric field gradients and quadrupole couplings", "method": {"name": "r²SCAN", "program": "dft", "known_error": "These runs use's own PAW data, which differ from the ground state's."}, "notes": ["The gradients are for atoms at rest. Vzz is the tensor's principal value of largest size. A coupling is the size of eQVzz/h, for the isotope's tabulated quadrupole moment Q (Stone, IAEA, INDC(NDS)-0833, 2021). A site's number counts its element's sites in the structure's order.", "Spin–orbit coupling is left out, which can move the gradients at and beside Ir. In our tests it moved some heavy elements' by next to nothing, and Bi's in Bi₂Se₃ by over half."], "caution": "Some of these results are doubtful; see the notes after them.", "structure": {"origin_choice": 2, "cell": {"a": 4.24, "c": 10.428}, "sites": [["Sr", "2c", 0.25, 0.25, 0.2495], ["Ir", "2a", 0.75, 0.25, 0], ["Ir", "2c", 0.25, 0.25, 0.6337], ["Ga", "2b", 0.75, 0.25, 0.5], ["Ge", "2c", 0.25, 0.25, 0.8751]], "relaxed_in": "r²SCAN", "starting_structure": "a calculated one from the Open Quantum Materials Database"}, "values": {"sites": {"Sr": {"Vzz_1e21_V_per_m2": 1.51, "asymmetry": 0.0, "isotope": "87Sr", "quadrupole_coupling_size_MHz": 11.1, "highest_NQR_line_MHz": 1.86}, "Ir1": {"Vzz_1e21_V_per_m2": 14.9, "asymmetry": 0.0, "Vzz_axis": "along c", "isotope": "191Ir", "quadrupole_coupling_size_MHz": 293, "highest_NQR_line_MHz": 147}, "Ir2": {"Vzz_1e21_V_per_m2": -16.5, "asymmetry": 0.0, "Vzz_axis": "along c (towards a neighbouring Ge)", "isotope": "191Ir", "quadrupole_coupling_size_MHz": 325, "highest_NQR_line_MHz": 162}, "Ga": {"Vzz_1e21_V_per_m2": -1.24, "asymmetry": 0.0, "isotope": "69Ga", "quadrupole_coupling_size_MHz": 5.13, "highest_NQR_line_MHz": 2.56}, "Ge": {"Vzz_1e21_V_per_m2": -4.22, "asymmetry": 0.0, "isotope": "73Ge", "quadrupole_coupling_size_MHz": 20.0, "highest_NQR_line_MHz": 3.33}}}, "ground_state": {"method": "r²SCAN", "program": "dft", "energy_above_hull_meV_per_atom": 8, "magnetic_order": "none"}, "notes_on_the_results": {"notes": ["By Löwdin's projections in the DFT code, Ir1's d orbitals hold 8.10 electrons, and dxy + dx²−y² − (dxz + dyz)/2 − dz² is −0.24, with z along the axis of Vzz; Ir2's d orbitals hold 8.22 electrons, and dxy + dx²−y² − (dxz + dyz)/2 − dz² is +0.11, with z along the axis of Vzz. These counts move charge from anions to cations, so they compare only between sites with like neighbours, and to about 0.03 electron. A positive imbalance makes Vzz more positive, but uneven p orbitals, which aren't counted, often outweigh it.", "The gradient at Ir1 and Ir2 is less sure than the known error says.", "At Sr, Ga and Ge, a coarser mesh of k-points may change the gradient by up to a quarter, or by 0.04 × 10²¹ V/m² where it is small."]}, "run_times": {"this_property": ["r²SCAN single point with electric field gradients (10 atoms, 2,250 k-points): 56 s on 4 vCPUs (Intel Xeon).", "r²SCAN single point with electric field gradients on a coarser k-mesh as a check (10 atoms, 968 k-points): 28 s on 4 vCPUs (Intel Xeon).", "r²SCAN single point (10 atoms, 486 k-points): 27 s on 4 vCPUs (AMD EPYC).", "Together these used 7.4 vCPU-minutes."]}}